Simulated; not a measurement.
{"formula": "SbAsS3", "space_group": "Pnma", "property": "vacancy", "of": {"defect": "S vacancy", "charge": 0}, "method": {"name": "r²SCAN+rVV10 supercell, relaxed in a fixed cell", "program": "dft", "known_error": "In 25 pure metals the vacancy's energy was 0.3 eV from the measured one on average and up to 1.1 eV off, and five vacancies other than O's in compounds with a gap were 0.2 to 1.1 eV too low; no alloy or metallic compound was checked, and of magnetic compounds only two oxides, whose O vacancies were 0.3 and 0.9 eV too high."}, "notes": ["Only the neutral defect was calculated, though in a crystal with a gap a charged one may cost less.", "An element's sites are numbered in the order in which the structure lists them.", "The values leave out spin–orbit coupling.", "The remaining notes are on the crystal's structure and ground state.", "The gap in r²SCAN+rVV10 is typically 20 to 30% too narrow, by our tests."], "values": {"formation_energy_with_its_atom_put_in_its_element_eV": null, "element_as": null, "change_of_net_moment_muB": null}, "structure": {"cell": {"a": 11.289, "b": 3.71, "c": 11.301}, "sites": [["Sb", "4c", 0.175, 0.25, 0.025], ["As", "4c", 0.0451, 0.25, 0.6256], ["S", "4c", 0.1185, 0.25, 0.4399], ["S", "4c", 0.3207, 0.25, 0.196], ["S", "4c", 0.4353, 0.25, 0.6268]], "relaxed_in": "r²SCAN+rVV10", "starting_structure": "a calculated one from the Alexandria database"}, "ground_state": {"method": "r²SCAN+rVV10", "program": "dft", "energy_above_hull_meV_per_atom": 36, "magnetic_order": "none"}, "notes_on_the_results": {"notes": ["Its energy isn't settled. Of the 40 atoms over 5.0 Å away, it moves 14 by more than the 0.5 Å that is allowed. The largest such move is S's 1.55 Å, so the supercell may be too small for it, or the crystal unstable. The crystal itself has a lower form, into which the defect lets it relax. With the atom put back, the supercell of 60 atoms relaxes to 10 meV per atom under the crystal, or 0.57 eV in all. There S has moved furthest, by 0.93 Å, and to within 0.1 Å the space group is P2_12_12_1. In a supercell of 60 atoms that repeats every 11.1 Å, the calculation gave 1.01 eV for the vacancy on S1, against orthorhombic S₈ (space group Fddd). The vacancy is set against the supercell relaxed without it, which lies 0.57 eV under the undistorted crystal. A lone vacancy's energy in this crystal may be very different, so nothing here counts as a value. A learned potential (PET-OMat) gave DFT its first guess."]}, "run_times": {"this_property": ["The learned potential PET-OMat, relaxations of a supercell with a vacancy (59 atoms, 3 defect positions): 76 s on 16 vCPUs (AMD EPYC).", "r²SCAN+rVV10 relaxation in a fixed cell, 7 runs (59 atoms, 4 k-points): from 49 s (7 steps) to 6.1 min (11 steps) on 4 vCPUs, summing to 20 min.", "r²SCAN+rVV10 relaxation in a fixed cell (59 atoms, 4 k-points, 14 steps): 40 s on 16 vCPUs (AMD EPYC).", "r²SCAN+rVV10 relaxation in a fixed cell (60 atoms, 4 k-points, 11 steps): 5 s on one H100 GPU.", "r²SCAN+rVV10 single point, 3 runs (59 atoms, 4 k-points): from 10 s to 22 s (spin-polarised) on 16 vCPUs (AMD EPYC), summing to 50 s.", "r²SCAN+rVV10 single point, 4 runs: from 3 s (59 atoms, 4 k-points, spin-polarised) to 5 s (60 atoms, 3×3×3 k-mesh) on one H100 GPU, summing to 17 s.", "r²SCAN+rVV10 single point, 16 runs: from 11 s (20 atoms, 81 k-points) to 2.5 min (59 atoms, 4 k-points, spin-polarised) on 4 vCPUs, summing to 19 min.", "Together these used 3.3 vCPU-hours and 21 s of an H100.", "Its runs, timed or not, include those on the perfect crystal, but not any shared ones behind its element's energy."]}}